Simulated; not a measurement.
{"material": "amorphous Al₆₂Si₂₁B₁₇ oxynitride with 47% N", "family": "silicate glasses and oxynitrides", "design": {"base": "Al", "second": "Si", "second_percent": 21, "third": "B", "third_percent": 17, "fourth": null, "fourth_percent": 0, "nitrogen": 47}, "nominal_atomic_percent": {"Al": 26.96, "B": 7.39, "N": 26.56, "O": 29.95, "Si": 9.13}, "method": "One cell of this glass, which learned potentials quenched from the melt and DFT then relaxed. One cell's values scatter about the glass's. Springs kept the hot anions from pairing. So fast a quench leaves more disorder than a real glass has, and the composition may really crystallise or unmix. VASP then calculated the cells in r²SCAN+rVV10 at one k-point, without spin. A learned potential proposes how the ions follow a strain or a field, and directions in which it slides are pinned. That can leave one cell's modulus a fifth too high. The moduli are Voigt's averages, an upper bound. Neighbours are counted within 1.32 times the cation's usual distance to its three nearest anions, and their means are over the cations. The mean bond length averages each kind of bond's median. The formation energy is from the elements' crystals and molecules, with no correction. The electrons' responses are plain r²SCAN's. The spectrum is of independent electrons on a finer mesh, with the empty bands raised by HSE06's shift. Tauc's line is fitted where α is 30,000 to 200,000 per cm, and no gap is given where it ends well below the cells' lowest transitions. The index is at 633 nm, from ε∞ in a finite field, with that spectrum's dispersion.", "check_against_measurements": {"summary": "Against measurements on dense films and bulk glasses of oxides and oxynitrides, this method's mean error, and its root-mean-square error in a change, were: density 1% low and 5% (45 cases); Young's modulus 18% low and 21% (29 cases); index 1% high and 3% (34 cases); dielectric constant κ 3% low and 37% (76 cases); Tauc gap 13% low and 23% (31 cases, and 1 with no value). Over amorphous materials of all sorts, they were 1% high and 2% for 50 bond lengths, and 1% high and 13% for 53 coordination numbers. No formation energy or thermal conductivity was compared.", "properties": {"density": {"bar": "met", "least_change_taken_as_resolved": "12%"}, "Young's modulus": {"bar": "missed, with an error in a change of 21% (23% among films), against a bar of 11% and 64% for predicting no change", "least_change_taken_as_resolved": "26%"}, "refractive index": {"bar": "missed, with an error in a change of 4.1% among films, against a bar of 3.5% and 19% for predicting no change", "least_change_taken_as_resolved": "7%"}, "dielectric constant κ": {"bar": "missed, with an error in a change of 37% (45% among films), against a bar of 15% and 90% for predicting no change", "least_change_taken_as_resolved": "45%"}, "Tauc gap": {"bar": "missed, with an error in a change of 23%, against a bar of 9% and 39% for predicting no change", "least_change_taken_as_resolved": "26%"}, "mean bond length": {"bar": "missed, with an error in a change of 2.7% among films, against a bar of 2% and 22% for predicting no change", "least_change_taken_as_resolved": "4%"}, "mean coordination number": {"bar": "missed, with an error in a change of 13% (15% among films), against a bar of 10% and 69% for predicting no change", "least_change_taken_as_resolved": "17%"}}}, "atoms_in_the_cell": {"Al": 26, "B": 7, "N": 27, "O": 29, "Si": 10}, "density_g_per_cm3": 2.872, "youngs_modulus_gpa": 163.737, "mean_coordination": 4.023, "mean_bond_length_angstrom": 1.762, "formation_energy_ev_per_atom": -2.107, "bulk_modulus_gpa": 109.259, "shear_modulus_gpa": 65.483, "failures": [], "structure_from_the_learned_potential": {"cubic_cell_side_angstrom": 10.334, "positions_angstrom": {"Al": [[6.062, 9.847, 1.273], [2.679, 2.893, 4.882], [1.98, 7.991, 8.04], [0.581, 3.145, 6.303], [9.989, 8.768, 6.057], [1.569, 4.663, 1.547], [5.898, 0.102, 3.879], [7.901, 3.959, 7.063], [8.782, 0.989, 6.94], [3.742, 5.645, 3.907], [1.08, 8.252, 0.601], [8.403, 0.986, 1.717], [4.967, 2.921, 3.823], [6.008, 1.581, 6.396], [5.453, 5.008, 6.222], [8.249, 6.449, 4.995], [1.241, 2.474, 10.248], [8.264, 5.544, 9.949], [1.729, 0.391, 7.63], [8.011, 7.486, 7.862], [3.711, 3.982, 0.088], [3.27, 9.071, 2.612], [3.394, 2.249, 7.822], [6.878, 6.481, 2.132], [4.641, 9.689, 8.238], [0.13, 2.45, 2.994]], "B": [[4.817, 7.787, 4.672], [3.532, 1.074, 10.217], [10.065, 9.334, 8.564], [3.852, 8.786, 0.008], [8.044, 10.278, 9.292], [4.426, 5.626, 1.54], [2.862, 2.354, 1.974]], "N": [[4.206, 4.079, 5.011], [0.258, 5.474, 2.526], [3.752, 2.208, 0.792], [4.42, 10.176, 10.139], [2.905, 8.354, 0.943], [1.758, 4.3, 10.074], [7.951, 1.161, 8.58], [8.209, 6.912, 3.274], [8.211, 8.036, 6.099], [0.891, 3.397, 4.455], [7.371, 0.416, 5.879], [8.657, 8.992, 8.822], [4.756, 5.506, 0.141], [9.872, 5.688, 5.306], [7.756, 10.008, 0.349], [0.871, 8.858, 9.236], [2.106, 1.966, 6.509], [9.205, 7.053, 0.525], [1.062, 4.63, 7.282], [2.426, 1.312, 9.212], [3.301, 4.926, 2.082], [7.051, 6.955, 9.324], [7.546, 5.026, 1.216], [10.274, 10.164, 7.326], [1.464, 2.674, 1.764], [0.269, 8.317, 2.242], [8.223, 4.03, 8.861]], "O": [[6.6, 8.066, 1.248], [9.205, 2.686, 6.531], [10.275, 9.598, 4.64], [5.242, 1.447, 4.781], [6.231, 3.264, 2.791], [4.798, 9.952, 2.55], [5.01, 6.553, 5.171], [3.367, 2.282, 3.268], [3.554, 3.88, 8.427], [7.092, 0.338, 2.666], [6.297, 3.253, 6.731], [2.499, 6.449, 8.55], [7.51, 2.32, 0.647], [9.888, 2.115, 10.079], [8.775, 2.782, 2.606], [2.114, 5.847, 4.537], [6.031, 8.931, 7.433], [7.286, 5.327, 6.01], [5.785, 8.859, 4.841], [9.324, 6.299, 7.945], [9.992, 0.694, 2.544], [5.212, 5.842, 7.763], [0.85, 7.541, 6.693], [4.506, 8.001, 9.325], [5.194, 6.159, 2.583], [4.752, 1.101, 7.561], [3.732, 7.955, 3.904], [2.976, 9.367, 7.49], [2.026, 10.163, 3.122]], "Si": [[6.919, 9.156, 6.1], [8.39, 2.519, 9.539], [7.929, 8.179, 0.09], [7.49, 3.537, 1.858], [2.164, 4.883, 8.527], [0.152, 5.991, 6.837], [0.705, 5.182, 4.164], [9.587, 6.89, 2.237], [5.361, 6.486, 9.216], [0.486, 9.697, 3.152]]}}, "structure_relaxed_by_dft": {"cubic_cell_side_angstrom": 10.319, "positions_angstrom": {"Al": [[6.052, 9.82, 1.276], [2.679, 2.888, 4.885], [1.994, 7.977, 8.017], [0.58, 3.14, 6.298], [9.982, 8.764, 6.041], [1.56, 4.644, 1.54], [5.867, 0.096, 3.871], [7.886, 3.961, 7.05], [8.773, 0.991, 6.927], [3.74, 5.634, 3.902], [1.069, 8.201, 0.598], [8.37, 0.981, 1.722], [4.969, 2.91, 3.832], [6.0, 1.573, 6.393], [5.439, 4.994, 6.211], [8.238, 6.436, 4.986], [1.249, 2.469, 10.223], [8.248, 5.539, 9.932], [1.734, 0.397, 7.606], [7.997, 7.475, 7.851], [3.715, 3.985, 0.093], [3.245, 9.065, 2.608], [3.4, 2.244, 7.813], [6.858, 6.473, 2.137], [4.639, 9.666, 8.224], [0.135, 2.439, 2.985]], "B": [[4.788, 7.779, 4.671], [3.54, 1.075, 10.205], [10.059, 9.31, 8.555], [3.853, 8.774, 0.009], [8.02, 10.272, 9.277], [4.406, 5.629, 1.542], [2.865, 2.354, 1.978]], "N": [[4.202, 4.076, 5.014], [0.248, 5.447, 2.524], [3.758, 2.208, 0.796], [4.417, 10.159, 10.123], [2.896, 8.345, 0.935], [1.759, 4.295, 10.057], [7.927, 1.165, 8.561], [8.197, 6.911, 3.268], [8.206, 8.026, 6.086], [0.894, 3.383, 4.449], [7.369, 0.418, 5.862], [8.648, 8.98, 8.818], [4.742, 5.513, 0.144], [9.859, 5.674, 5.302], [7.735, 9.997, 0.349], [0.873, 8.82, 9.22], [2.108, 1.968, 6.498], [9.206, 7.036, 0.526], [1.076, 4.626, 7.263], [2.43, 1.305, 9.199], [3.287, 4.919, 2.076], [7.038, 6.944, 9.31], [7.516, 5.024, 1.209], [10.264, 10.158, 7.321], [1.466, 2.666, 1.756], [0.283, 8.289, 2.253], [8.204, 4.033, 8.849]], "O": [[6.59, 8.044, 1.241], [9.191, 2.69, 6.522], [10.24, 9.609, 4.627], [5.223, 1.434, 4.787], [6.238, 3.258, 2.809], [4.78, 9.932, 2.541], [4.983, 6.546, 5.175], [3.365, 2.291, 3.276], [3.557, 3.869, 8.428], [7.076, 0.323, 2.678], [6.289, 3.243, 6.725], [2.506, 6.439, 8.534], [7.508, 2.318, 0.649], [9.886, 2.113, 10.031], [8.766, 2.779, 2.61], [2.112, 5.841, 4.526], [6.031, 8.918, 7.418], [7.268, 5.315, 5.986], [5.772, 8.844, 4.833], [9.315, 6.299, 7.933], [9.969, 0.687, 2.511], [5.206, 5.822, 7.749], [0.854, 7.539, 6.674], [4.501, 7.989, 9.296], [5.181, 6.15, 2.604], [4.754, 1.097, 7.564], [3.701, 7.959, 3.909], [2.979, 9.359, 7.47], [2.014, 10.172, 3.118]], "Si": [[6.918, 9.146, 6.082], [8.379, 2.52, 9.516], [7.931, 8.168, 0.084], [7.484, 3.539, 1.858], [2.166, 4.876, 8.517], [0.16, 5.985, 6.829], [0.703, 5.163, 4.163], [9.577, 6.872, 2.242], [5.348, 6.48, 9.199], [0.477, 9.686, 3.138]]}}, "run_times": ["melt and quench on the learned potential PET-MAD-S 1.6, 6 runs (99 to 101 atoms): 6,275 to 7,708 s each on 4 vCPUs (AMD EPYC).", "r²SCAN+rVV10 relaxation in VASP, 6 runs (99 to 101 atoms): 158 to 467 s each on 16 vCPUs (AMD EPYC, Intel Xeon).", "r²SCAN response to a field in VASP, 4 runs (99 to 101 atoms): 450 to 687 s each on 16 vCPUs (AMD EPYC, Intel Xeon).", "r²SCAN+rVV10 force constants in VASP, 4 runs (99 to 101 atoms): 313 to 655 s each on 16 vCPUs (AMD EPYC).", "r²SCAN+rVV10 elastic constants in VASP, 6 runs (99 to 101 atoms): 423 to 711 s each on 16 vCPUs (AMD EPYC, Intel Xeon).", "HSE06 levels in VASP, 4 runs (99 to 101 atoms): 61 to 104 s each on 16 vCPUs (AMD EPYC, Intel Xeon).", "r²SCAN optical spectrum in VASP, 4 runs (99 to 101 atoms): 278 to 515 s each on 16 vCPUs (AMD EPYC, Intel Xeon)."]}